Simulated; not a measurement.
{"formula": "PrOs2", "space_group": "P6_3/mmc", "property": "electric field gradients and quadrupole couplings", "method": {"name": "r²SCAN", "program": "our DFT code", "known_error": "These runs use's own PAW data, which differ from the ground state's."}, "notes": ["The gradients are for atoms at rest. Vzz is the tensor's principal value of largest size. A coupling is the size of eQVzz/h, for the isotope's tabulated quadrupole moment Q (Stone, IAEA, INDC(NDS)-0833, 2021). A site's number counts its element's sites in the structure's order.", "Spin–orbit coupling is left out, which can move the gradients at and beside Os. In our tests it moved some heavy elements' by next to nothing, and Bi's in Bi₂Se₃ by over half.", "In our tests on five metals of lanthanides with 4f in the core, each relaxed in both codes, our DFT code's and VASP's gradients at atoms other than the lanthanide and Pt differed by up to a quarter, and small ones and their asymmetries by more.", "Any hyperfine field from the 4f moments of Pr is left out.", "The remaining notes are on the crystal's structure and ground state.", "Pr is calculated as trivalent, with its 4f electrons held in the core, so their moment and levels are left out. Its PAW file is pslibrary's, regenerated with an added f projector that was set by agreement with VASP.", "The ground state's values with spin–orbit coupling are our DFT code's without it, plus the changes that VASP finds in r²SCAN, since our DFT code can't add it with our PAW files that hold 4f electrons in the core."], "caution": "The crystal's structure or ground state is in some doubt; see the notes after the results.", "values": {"sites": {"Pr": {"Vzz_1e21_V_per_m2": null}, "Os1": {"Vzz_1e21_V_per_m2": -20.7, "asymmetry": 0.0, "Vzz_axis": "along c", "isotope": "189Os", "quadrupole_coupling_size_MHz": 430, "highest_NQR_line_MHz": 215}, "Os2": {"Vzz_1e21_V_per_m2": -17.6, "asymmetry": 0.07, "Vzz_axis": "at right angles to c", "isotope": "189Os", "quadrupole_coupling_size_MHz": 366, "highest_NQR_line_MHz": 183}}}, "structure": {"cell": {"a": 5.345, "c": 9.202}, "sites": [["Pr", "4f", "1/3", "2/3", 0.0647], ["Os", "2a", 0, 0, 0], ["Os", "6h", 0.8308, 0.6616, 0.25]], "relaxed_in": "r²SCAN", "starting_structure": "a calculated one from the Materials Project"}, "ground_state": {"method": "r²SCAN", "program": "our DFT code", "energy_above_hull_meV_per_atom": 9, "magnetic_order_without_4f_moments": "none"}, "notes_on_the_results": {"notes": ["In 10²¹ V/m², Vzz comes out as −4.34 (asymmetry 0.00) at Pr. That isn't given as a value, since the 4f electrons are frozen as a round shell, which leaves out their own gradient.", "At Os2, a coarser mesh of k-points changes the gradient by 9%.", "By Löwdin's projections in our DFT code, Os1's d orbitals hold 7.00 electrons, and dxy + dx²−y² − (dxz + dyz)/2 − dz² is +0.27, with z along the axis of Vzz; Os2's d orbitals hold 6.94 electrons, and dxy + dx²−y² − (dxz + dyz)/2 − dz² is +0.25, with z along the axis of Vzz. These counts move charge from anions to cations, so they compare only between sites with like neighbours, and to about 0.03 electron. A positive imbalance makes Vzz more positive, but uneven p orbitals, which aren't counted, often outweigh it.", "We haven't compared a gradient at Os1 and Os2 with measurement, so the known error doesn't cover it.", "The remaining notes are on the crystal's structure and ground state.", "Learned potentials relaxed some other structures of this formula and put them higher, and DFT didn't calculate them, so one may still be lower."]}, "run_times": {"this_property": ["Our DFT code, r²SCAN single point with electric field gradients (12 atoms, 1,008 k-points): 60 s on 4 vCPUs (Intel Xeon).", "Our DFT code, r²SCAN single point with electric field gradients on a coarser k-mesh as a check (12 atoms, 486 k-points): 44 s on 4 vCPUs (Intel Xeon).", "Our DFT code, r²SCAN single point (12 atoms, 486 k-points): 32 s on 4 vCPUs (AMD EPYC).", "Together these used 9.1 vCPU-minutes."]}}